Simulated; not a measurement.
{"formula": "Ba6TeSe2S3", "space_group": "C2/m", "property": "dielectric response", "method": {"name": "r²SCAN perturbation theory for the field, and r²SCAN+rVV10 finite displacements for the vibrations, at 0 K", "program": "dft", "known_error": "In our tests against measurements, in r²SCAN, electronic permittivities of main-group and closed-shell compounds were typically 4% too high (65 crystals), and static ones under 20 were 4% off (85, mostly measured at room temperature)."}, "notes": ["The indices and the reflectance, at normal incidence, hold well below the gap and above the vibrations, and the polarisability is by Clausius and Mossotti's relation. A single permittivity is a mean over directions, and the single index and the reflectance follow from the mean electronic permittivity. The principal indices are listed lowest first, and the birefringence is their spread.", "Tensors have x along a and y in the plane of a and b, and a Born tensor is that of the atom at its site's listed position, with a row for each direction of the field. An element's sites are numbered in the structure's order.", "The listed frequencies are harmonic, at Γ and transverse, with each degenerate set given once. Stability away from Γ wasn't calculated.", "The values leave out spin–orbit coupling.", "The remaining notes are on the crystal's structure and ground state.", "The gap in r²SCAN+rVV10 is typically 20 to 30% too narrow, by our tests.", "With spin–orbit coupling a gap in r²SCAN+rVV10 is usually too narrow, so it needn't be nearer the real one than the gap without."], "values": {"static_permittivity": 12.6, "electronic_permittivity": 4.75, "ionic_permittivity": 7.84, "refractive_index": 2.18, "principal_refractive_indices": [2.175, 2.179, 2.183], "birefringence": 0.007, "reflectance_below_the_gap": 0.138, "electronic_polarisability_Å3_per_formula_unit": 56.4, "static_permittivity_tensor": [[12.5, 0, 0.1], [0, 12.6, 0], [0.1, 0, 12.6]], "electronic_permittivity_tensor": [[4.74, 0, 0.01], [0, 4.76, 0], [0.01, 0, 4.74]], "born_charges_e": [{"site": "Ba1", "mean": 2.57, "tensor": [[2.56, 0, -0.01], [0, 2.56, 0], [-0.02, 0, 2.58]]}, {"site": "Ba2", "mean": 2.55, "tensor": [[2.63, 0, 0.02], [0, 2.51, 0], [0.03, 0, 2.51]]}, {"site": "Ba3", "mean": 2.55, "tensor": [[2.49, 0, -0.03], [0, 2.59, 0], [-0.03, 0, 2.57]]}, {"site": "Te", "mean": -2.35, "tensor": [[-2.32, 0, 0.01], [0, -2.37, 0], [0.01, 0, -2.36]]}, {"site": "Se", "mean": -2.5, "tensor": [[-2.51, 0, -0.02], [0, -2.5, 0], [-0.02, 0, -2.5]]}, {"site": "S1", "mean": -2.68, "tensor": [[-2.56, 0, 0.05], [0, -2.75, 0], [0.06, 0, -2.74]]}, {"site": "S2", "mean": -2.65, "tensor": [[-2.72, 0, -0.01], [0, -2.6, 0], [0, 0, -2.62]]}], "infrared_active_frequencies_cm-1": [46, 46, 64, 70, 96, 105, 105, 108, 109, 115, 120, 124, 145, 150, 176, 177, 184, 198], "permittivity_that_each_adds": [0.04, 0.02, 0.06, 0.01, 0.39, 0.48, 1.21, 0.15, 0.7, 1.27, 0.56, 0.06, 0.88, 0.93, 0.24, 0.33, 0.31, 0.18], "other_optical_frequencies_cm-1": [50, 51, 65, 70, 75, 84, 107, 108, 113, 118, 120, 131, 147, 173, 196], "highest_polar_longitudinal_frequency_cm-1": 235}, "structure": {"cell": {"a": 20.253, "b": 4.64, "c": 9.302, "beta": 103.38}, "sites": [["Ba", "4i", 0.1656, 0, 0.5872], ["Ba", "4i", 0.1725, 0, 0.0817], ["Ba", "4i", 0.4982, 0, 0.266], ["Te", "2a", 0, 0, 0], ["Se", "4i", 0.3328, 0, 0.6653], ["S", "2c", 0, 0, 0.5], ["S", "4i", 0.3337, 0, 0.1686]], "relaxed_in": "r²SCAN+rVV10", "starting_structure": "a calculated one from the Alexandria database"}, "ground_state": {"method": "r²SCAN+rVV10", "program": "dft", "energy_above_hull_meV_per_atom": 21, "magnetic_order": "none"}, "notes_on_the_results": {"notes": ["Of the 7.84 that the ions add to the mean permittivity, 1.27 comes from the vibration at 115 cm⁻¹ (kinetic energy 62% Se and 28% Ba), 1.21 from that at 105 cm⁻¹ (38% Se, 34% Te and 27% Ba) and 0.93 from that at 150 cm⁻¹ (90% S). The lowest vibration that adds 0.1 or more is at 96 cm⁻¹ (83% Ba and 11% Se), and adds 0.39. The polar vibrations' mean frequency, weighted by what each adds and taken over inverse squares, is 120 cm⁻¹. That leaves out those under 64 cm⁻¹, which together add only 0.06.", "The lowest optical vibration's kinetic energy is 64% Ba and 25% Te, and the highest one's 92% S.", "The structure's symmetry forbids piezoelectricity."]}, "run_times": {"this_property": ["r²SCAN+rVV10 finite-difference Γ-point phonons with their ground state (12 atoms, 36 k-points): 2.0 min on 16 vCPUs (Intel Xeon).", "r²SCAN DFPT permittivity and Born charges with their ground state (12 atoms, 36 k-points, further k-points of its own for the field's response): 45 s on 16 vCPUs (AMD EPYC).", "Together these used 45 vCPU-minutes."]}}